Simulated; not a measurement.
{"formula": "Ba3IrO7", "space_group": "P4/mbm", "property": "a calculation that gave no result", "of": {"calculation": "magnetocrystalline anisotropy", "settings": {"functional": "r2SCAN", "self-consistent": false}}, "method": {"name": "magnetocrystalline anisotropy, for the crystal as relaxed in r²SCAN", "program": "dft"}, "notes": ["The remaining notes are on the crystal's structure and ground state.", "Without a U, r²SCAN can turn an insulating oxide or halide with moments into a metal.", "The magnetic orders were compared without spin–orbit coupling, which is strong on Ir, and can change which is lowest.", "r²SCAN can give a metal moments that are too large, or that the real one lacks, and can choose the wrong order."], "caution": "The crystal's structure or ground state is in some doubt; see the notes after the results.", "structure": {"cell": {"a": 7.833, "c": 5.663}, "sites": [["Ba", "2a", 0, 0, 0], ["Ba", "4h", 0.1833, 0.6833, 0.5], ["Ir", "2d", 0, 0.5, 0], ["O", "2b", 0, 0, 0.5], ["O", "4g", 0.1701, 0.6701, 0], ["O", "8k", 0.3829, 0.8829, 0.2364]], "relaxed_in": "r²SCAN", "starting_structure": "a calculated one from the Alexandria database"}, "ground_state": {"method": "r²SCAN", "program": "dft", "energy_above_hull_meV_per_atom": 112, "magnetic_order": "ferromagnetic", "kind_of_order_is_decided_in_this_method": false}, "notes_on_the_results": {"notes": ["The anisotropy is not settled, since the spins' response to spin–orbit coupling could not be solved.", "The remaining notes are on the crystal's structure and ground state.", "The magnetic order is undecided, since the lowest states are too close to rank with confidence."]}, "run_times": {"this_calculation": ["r²SCAN single point with force-theorem magnetic anisotropy, stopped by an error (22 atoms, 175 k-points, spin-polarised): 58 s on 16 vCPUs (AMD EPYC)."]}}